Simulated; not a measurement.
{"formula": "Au13Ga5", "space_group": "Pm", "property": "relaxed structure and formation energy", "method": {"name": "r²SCAN", "program": "dft", "known_error": "On alloys and other crystals with few anions or none in our tests, it missed measured formation enthalpies by 0.05 eV per atom and volumes by 1.5% on average. Its competing phases and elements may have used any of our builds. Put on one zero, their energies agreed within 0.13 meV per atom in nine of ten, but about one magnetic run in fifty ended in another state."}, "notes": ["DFT took every step of the relaxation. No distortion of lower symmetry was looked for, except any that an order of spins or orbitals brings, so the crystal may be unstable against one.", "The values with spin–orbit coupling rest on a further run, with no atom moved. All the others leave it out.", "The hull is built from a list of measured and predicted phases of these elements, in the same method. Most of those were relaxed by a learned potential and then loosely by DFT, which in a few left the potential's cell as it was.", "In our tests the cohesive energies of 22 transition metals missed by 0.4 eV per atom on average, and a compound carries its elements' errors in proportion.", "The states at the Fermi level are averaged over about 0.1 eV.", "A label such as Au1 counts that element's sites, in the structure's order.", "The formation energy is relative to fcc Au and α-Ga.", "Our list of phases has no other structure of this formula, so none was compared."], "caution": "Some of these results are doubtful; see the notes after them.", "values": {"formation_energy_eV_per_atom": -0.071, "energy_above_hull_meV_per_atom": 59, "cohesive_energy_eV_per_atom": 3.33, "band_gap_eV": 0.0, "states_at_fermi_level_per_eV_per_atom": 0.23, "unenhanced_sommerfeld_coefficient_mJ_per_K2_per_mol_of_atoms": 0.55, "density_g_per_cm3": 15.76, "volume_Å3_per_atom": 17.03, "magnetic_order": "none", "formation_energy_with_spin_orbit_eV_per_atom": -0.073, "band_gap_with_spin_orbit_eV": 0.0, "states_at_fermi_level_with_spin_orbit_per_eV_per_atom": 0.24, "dimensions_of_bonding": 3, "is_polar": true, "nearest_neighbours_Å": {"Au–Ga": 2.64, "Au–Au": 2.82}, "neighbours": {"Au1 and Au3": "3 Ga at 2.64 to 2.77 Å and 9 Au at 2.82 to 3.21 Å [anticuboctahedron]", "Au2, Au5 and Au6": "4 Ga at 2.69 to 2.80 Å and 8 Au at 2.94 to 3.05 Å [anticuboctahedron]", "Au4": "3 Ga (2 at 2.65 and 1 at 2.81 Å) and 9 Au at 2.82 to 3.07 Å [anticuboctahedron]", "Au7": "11 Au at 2.82 to 2.96 Å", "Au8, Au10 and Au12": "5 Ga at 2.77 to 3.00 Å and 8 Au at 2.94 to 3.05 Å", "Au9, Au11 and Au13": "3 Ga at 2.72 to 2.97 Å and 10 Au at 2.92 to 3.21 Å", "Ga1, Ga2 and Ga3": "9 Au at 2.71 to 2.87 Å and 2 Ga at 2.94 Å", "Ga4 and Ga5": "9 Au at 2.64 to 3.00 Å and 2 Ga at 2.94 Å"}, "lowest_mixture_of_other_formulas": [{"formula": "Au3Ga2", "space_group": "Pnma", "share_of_atoms": 0.694, "formation_energy_eV_per_atom": -0.187, "structure_is_from": "Alexandria"}, {"formula": "Au", "share_of_atoms": 0.306}], "energy_above_that_mixture_meV_per_atom": 59}, "structure": {"cell": {"a": 7.809, "b": 2.938, "c": 13.36, "beta": 89.86}, "sites": [["Au", "1a", 0, 0, 0], ["Au", "1a", -0.0127, 0, 0.2862], ["Au", "1a", 0.0616, 0, 0.6374], ["Au", "1a", 0.4932, 0, 0.7796], ["Au", "1a", 0.489, 0, 0.4905], ["Au", "1a", 0.5564, 0, 0.141], ["Au", "1a", 0.8502, 0, 0.8084], ["Au", "1b", 0.1561, 0.5, 0.4495], ["Au", "1b", 0.172, 0.5, 0.8331], ["Au", "1b", 0.2288, 0.5, 0.1437], ["Au", "1b", 0.6427, 0.5, 0.9538], ["Au", "1b", 0.6571, 0.5, 0.3272], ["Au", "1b", 0.7265, 0.5, 0.6303], ["Ga", "1a", 0.3479, 0, 0.9724], ["Ga", "1a", 0.3435, 0, 0.3063], ["Ga", "1a", 0.8462, 0, 0.4734], ["Ga", "1b", 0.3467, 0.5, 0.6386], ["Ga", "1b", 0.8454, 0.5, 0.1377]], "relaxed_in": "r²SCAN", "before_relaxation": {"source": "a guess, made by putting other elements into another crystal's structure, and relaxing or resizing it with learned potentials", "space_group": "Pm", "cell": {"a": 7.803, "b": 2.935, "c": 13.471, "beta": 90.02}, "sites": [["Au", "1a", 0, 0, 0], ["Au", "1a", 0.0019, 0, 0.2839], ["Au", "1a", 0.0795, 0, 0.6372], ["Au", "1a", 0.4987, 0, 0.7714], ["Au", "1a", 0.506, 0, 0.4868], ["Au", "1a", 0.5686, 0, 0.1354], ["Au", "1a", 0.8597, 0, 0.8043], ["Au", "1b", 0.1721, 0.5, 0.447], ["Au", "1b", 0.1829, 0.5, 0.8383], ["Au", "1b", 0.2385, 0.5, 0.1422], ["Au", "1b", 0.6452, 0.5, 0.9451], ["Au", "1b", 0.6682, 0.5, 0.3223], ["Au", "1b", 0.7479, 0.5, 0.6241], ["Ga", "1a", 0.3554, 0, 0.9735], ["Ga", "1a", 0.3589, 0, 0.3031], ["Ga", "1a", 0.8629, 0, 0.4677], ["Ga", "1b", 0.3611, 0.5, 0.6302], ["Ga", "1b", 0.8556, 0.5, 0.1392]]}}, "notes_on_the_results": {"notes": ["Started from a learned potential's guess instead, DFT relaxes the crystal into another form, which isn't clearly lower.", "No lower state came from starting with parallel spins."]}, "run_times": {"relaxation_and_ground_state": ["The learned potential PET-MAD, first guess at the structure, which DFT may not use (18 atoms): 11 s on 4 vCPUs (AMD EPYC).", "r²SCAN single point, 2 runs (18 atoms, 36 k-points, spin-polarised): 61 to 92 s each on 4 vCPUs (Intel Xeon).", "r²SCAN single point, 8 runs (18 atoms): from 13 s (108 k-points, light settings) to 91 s (300 k-points) on 16 vCPUs, summing to 5.5 min.", "r²SCAN relaxation, 5 runs (18 atoms): from 23 s (48 k-points, 4 steps) to 2.7 min (120 k-points, 14 steps) on 16 vCPUs (Intel Xeon), summing to 7.5 min.", "r²SCAN single point with band energies (18 atoms, 160 k-points, bands at 211 k-points): 1.9 min on 16 vCPUs (Intel Xeon).", "r²SCAN single point with density of states (18 atoms, 72 k-points, 576-point k-mesh for the density of states): 51 s on 16 vCPUs (Intel Xeon).", "r²SCAN+SOC single point with density of states (18 atoms, 72 k-points, 576-point k-mesh for the density of states): 3.6 min on 16 vCPUs (Intel Xeon).", "Together these used 5.3 vCPU-hours."]}}